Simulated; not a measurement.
{"property": "XPS core-level shifts at a defect", "host": "silicon", "formula": "Si", "space_group": "Fd-3m", "defect": "Al on a site of Si next to In on a site of Si", "symbol": "Al_Si–In_Si(0)", "charge": 0, "series": ["Core-level shifts of the host's atoms around a guest on a site of Si next to In on a site of Si in silicon"], "method": "Every value is calculated by DFT, and not measured, in the plane-wave PAW program VASP 6.6.1. The cell has 216 sites, on a lattice from r²SCAN in our DFT code, with one mean-value k-point, a cutoff of 320 eV and the PAW files Al_GW, In_d and Si_GW. The start is the lowest state of this charge in an earlier search of many sites, shapes and spins, in r²SCAN and HSE06. Its relaxation is in the meta-GGA r²SCAN, as a closed shell. That state's bonds, charges and core levels are used to choose at most three atoms, within 5.5 Å of the defect. On that structure, r²SCAN, the screened hybrid HSE06 and the GGA PBEsol give each one's binding energy as the difference of two total energies (ΔSCF), without and with a whole core hole. Its electron leaves the cell, the valence electrons relax, and the atoms and the other core electrons are held. The hole has no spin, and there is no spin–orbit coupling. Such an energy holds a constant of the PAW file, so only its shift is given, from a reference in the same supercell. Our own code aligns each cell with the perfect one by its far atoms' core levels, and takes out the potential of a charged defect's images, as Kumagai and Oba's point charges (Phys. Rev. B 89, 195205) in the crystal's calculated static permittivity. The warm-ups start from neutral atoms' density, which in a charged cell draws a harmless warning from VASP's mixer (BRMIX).", "definitions": "A positive shift is to a higher binding energy. It's that between two peaks of one sample, with one Fermi level, in the limit of few defects. A defect that moves the Fermi level also moves all the peaks together, which isn't counted. A charged defect's own potential is counted, with no screening by free carriers or by a nearby defect of the other sign. The initial-state part is from the Kohn–Sham core level in the ground state, and the screening part is the rest, which is negative where the electrons screen the hole better than at the reference. The final state is the one that an SCF with a closed shell reached, and there are no satellites, widths or intensities. Few atoms lie beside a dilute defect, so a shift doesn't show that its peak could be seen. A small v is a vacancy.", "lab_check": "This method missed its lab check, whose mark was a mean miss of 25%. On 36 shifts of a host's atom with one or two known bonds changed, r²SCAN's mean miss was 0.63 eV, or 56% of the measured shifts' mean size (59% in HSE06 and 52% in PBEsol). Of the 34 that were measured at 0.3 eV or more, it gave 33 the right sign and 1 almost no shift, but it gave the smaller shift of Si–H in silicon the wrong sign. All are lines of O, C, Si, Ge or As, so no metal's line was checked, and none was measured at a lone defect in a bulk crystal. They are of the same bond at a surface, at an interface or in a film, where its strain, screening and charge differ. Our shift was too large in 13 of the 14 where our defect was charged (mostly O–H), and too small in 15 of the 22 where it was neutral. On 6 shifts between two forms of a guest, mostly in heavily doped or implanted samples, r²SCAN's mean miss was 2.55 eV (89%), with every sign right. Most of that miss is from two shifts in SiO₂ between forms of opposite charge, which it made about 2.5 times too large.", "known_error": "In our tests in r²SCAN, a cell about twice as large moved 35 shifts at 16 charged defects by a mean 0.02 eV (1.5% of their mean size) and at most 0.08, and 12 shifts at 6 neutral ones by a mean 0.04 eV (6%) and at most 0.15, at a deep defect in silicon. A cutoff of 600 eV with harder PAW files for the light elements moved 20 shifts by a mean 0.01 eV (0.7%). Like atoms' core levels in the perfect cells differ by up to 0.04 eV, and mostly by under 0.01, so a shift of under 0.1 eV means little. Searching 61 defects again, with three times the random moves, found a lower state at 7 of their 183 stable charges (4%).", "notes": ["With one k-point, atoms that should be alike beside a deep defect in silicon can differ in their places and shifts, and the most shifted of them is the one given. ", "In our tests on a few gas molecules, the frozen core of this PAW file for Al put two Al 2p shifts a mean 0.15 eV (12%) off all-electron ΔSCF's in PySCF.", "In our tests on a few gas molecules, the frozen core of this PAW file for Si made Si 2p shifts about 10% larger than all-electron ΔSCF's in PySCF with bonds to F or Cl, and about 20% with bonds to O."], "lines": [{"line": "Al 2p", "atom": "Al1", "which": "the defect's own Al", "neighbours_in_r²SCAN": "3 Si at 2.39 Å and 1 In at 2.89 Å", "against": "the line of Al_Si(-1) in the same crystal", "no_value": {"r²SCAN": "With the core hole, the far atoms feel about half of the usual charge or less, by a rough test of ours. So unless a filled defect level is only polarised, the valence band may have given the defect much of an electron, leaving a hole spread over the cell, whose energy this cell can't give."}}, {"line": "In 3d", "atom": "In2", "which": "the defect's own In", "neighbours_in_r²SCAN": "3 Si at 2.50 to 2.51 Å and 1 Al at 2.89 Å", "against": "the line of In_Si(-1) in the same crystal", "no_value": {"r²SCAN": "With the core hole, the far atoms feel about half of the usual charge or less, by a rough test of ours. So unless a filled defect level is only polarised, the valence band may have given the defect much of an electron, leaving a hole spread over the cell, whose energy this cell can't give."}}, {"line": "Si 2p", "atom": "Si3", "which": "the Si whose bonds the defect changes most, or one of several such, which is on or near a site of its own, 2.4 Å from the nearest part of the defect", "neighbours_in_r²SCAN": "3 Si at 2.34 to 2.37 Å and 1 Al at 2.39 Å", "against": "the line of Si in the perfect crystal", "shift_eV": {"r²SCAN": -0.42, "HSE06": -0.39, "PBEsol": -0.38}, "agreement_between_methods": "The three methods agree on the sign. They span 0.04 eV, or 10% of their mean size.", "parts_in_r²SCAN_eV": {"initial_state": -0.37, "screening": -0.05}, "alignment_and_images_included_in_r²SCAN_eV": 0.01, "reference_sites_in_r²SCAN": [{"neighbours": "4 Si at 2.36 Å"}]}], "structure_in_r²SCAN": {"shape": "One Al lies 0.34 Å from a 4-fold site of Si, with 3 Si at 2.39 Å and 1 In at 2.89 Å. One In lies on a 4-fold site of Si, with 3 Si at 2.50 to 2.51 Å and 1 Al at 2.89 Å. Those two atoms are 2.89 Å apart.", "largest_force_eV_per_Å": 0.01, "triplet_above_the_closed_shell_at_this_structure_and_k_point_eV": 0.5, "nearest_and_most_shifted_atoms": {"columns": "atom, x, y and z (Å from the defect's middle), and initial-state shift (eV; Al 2p, In 3d and Si 2p) from its own site in the perfect crystal, or for one of the defect's own atoms from its reference", "rows": ["Al1 -0.839 0.826 0.839 +1.17", "In2 0.839 -0.826 -0.839 +0.98", "Si3 -2.046 -0.841 2.046 -0.37", "Si4 0.849 2.030 2.032 -0.31", "Si5 -2.032 2.030 -0.849 -0.31", "Si6 2.176 0.816 -2.176 -0.30", "Si7 2.162 -2.160 0.826 -0.25", "Si8 -0.825 -2.160 -2.162 -0.25", "Si9 -3.359 3.357 0.613 +0.12", "Si10 -0.613 3.357 3.360 +0.12", "Si11 -3.369 0.609 3.370 +0.07", "Si12 3.448 -3.445 -0.696 +0.11", "Si13 0.696 -3.445 -3.448 +0.11", "Si14 3.459 -0.692 -3.459 +0.06", "Si15 -3.405 -2.124 0.639 -0.04", "Si16 -0.639 -2.124 3.405 -0.04"]}, "references": {"Al_Si(-1)": "One Al lies on a 4-fold site of Si, with 4 Si at 2.41 to 2.42 Å.", "In_Si(-1)": "One In lies on a 4-fold site of Si, with 4 Si at 2.52 Å."}, "primitive_cell_Å": ["0.0000 2.7221 -2.7221", "-2.7221 -2.7221 0.0000", "0.0000 2.7221 2.7221"], "supercell_matrix": [[-3, -6, -3], [-3, 0, 3], [-3, 0, -3]], "nearest_image_Å": 16.3}, "run_times": ["r²SCAN relaxation in VASP, with core levels and a triplet's single point, 3 runs (216 atoms): 602 to 1,654 s each on 16 vCPUs (AMD EPYC, Intel Xeon).", "r²SCAN relaxation of the perfect cell in VASP, with core levels and Bader charges (216 atoms): 466 s on 16 vCPUs (AMD EPYC).", "r²SCAN single point in VASP, and its Bader charges in critic2 (216 atoms): 447 s on 16 vCPUs (Intel Xeon).", "r²SCAN single points without a core hole and with each, in VASP, from a semilocal warm-up, 4 runs (216 atoms): 481 to 2,796 s each on 16 vCPUs (AMD EPYC, Intel Xeon).", "HSE06 single point without a core hole, in VASP, from a semilocal warm-up, 2 runs (216 atoms): 1,251 to 1,281 s each on 16 vCPUs (AMD EPYC).", "HSE06 single point with a core hole, in VASP, from a semilocal warm-up, 2 runs (216 atoms): 762 to 870 s each on 16 vCPUs (AMD EPYC).", "PBEsol single points without a core hole and with each, in VASP, from a semilocal warm-up, 2 runs (216 atoms): 297 to 1,419 s each on 16 vCPUs (AMD EPYC).", "PBEsol single point without a core hole, in VASP, from a semilocal warm-up (216 atoms): 156 s on 16 vCPUs (AMD EPYC)."]}